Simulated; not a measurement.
{"formula": "CuCo2Cl6", "space_group": "C2/c", "property": "magnetic ordering temperature, exchange couplings and magnons", "method": {"name": "r²SCAN+U+rVV10 (U = 2.3 eV on Co) fit to collinear orders' energies, with a classical Monte Carlo", "program": "The DFT code and UppASD 6.0.2", "known_error": "On oxides and fluorides with a U it was mostly too low, and came within a quarter of the measured ordering temperature for 7 of 9 in our first test but only 1 of 11 in a second, where it gave 0.1 to 2 times the measured one, and it was far too high for a ferromagnetic iodide."}, "notes": ["The couplings are from the energies of collinear orders, with the relaxed crystal held. 23 runs were made, in cells of up to 36 atoms. The k-meshes have 12 to 24 points.", "The magnons are from linear spin-wave theory without anisotropy.", "This fit gave KCuF₃ five times its measured temperature, so with spins on Cu its temperatures may be far too high.", "The Curie–Weiss temperature is much rougher than an ordering temperature, and can have the wrong sign where couplings compete.", "A coupling's neighbours are the number of such pairs that an atom of its first site has, on average.", "With a U the couplings and magnons may still be too strong. Classical spins order too low, which can hide that in the temperature.", "The remaining notes are on the crystal's structure and ground state.", "r²SCAN binds monovalent Cu in halides too weakly against divalent Cu and the metal, by 0.3 to 0.5 eV for each Cu atom in our tests against measurement. So it makes the real CuCl, CuBr and CuI unstable, and halides with less Cu too stable.", "r²SCAN+U+rVV10 can choose the wrong magnetic order, or give one to a crystal that really has none."], "caution": "Some of these results are doubtful; see the notes after them.", "structure": {"cell": {"a": 13.361, "b": 11.38, "c": 6.202, "beta": 115.97}, "sites": [["Cu", "4e", 0, 0.1719, 0.25], ["Co", "8f", 0.1931, 0.4067, 0.3071], ["Cl", "8f", 0.1226, 0.0937, 0.6005], ["Cl", "8f", 0.1189, 0.237, 0.1088], ["Cl", "8f", 0.1299, 0.4234, 0.5925]], "relaxed_in": "r²SCAN+U+rVV10 (U = 2.3 eV on Co)", "starting_structure": "a calculated one from the Alexandria database"}, "values": {"neel_temperature_K": 39, "mean_field_temperature_K": 69, "curie_weiss_temperature_K": -49, "model_keeps_the_order": true, "magnon_bandwidth_meV": 38, "fastest_magnon_speed_km_per_s": 4.4, "slowest_magnon_speed_km_per_s": 2.9, "mean_spins_with_what_they_induce_μB": {"Cu": 1.0, "Co": 3.0}, "chief_couplings": [{"pair": "Cu–Co", "distance_Å": 3.62, "neighbours": 2, "spins": "opposed", "J_meV": -6.21}, {"pair": "Cu–Co", "distance_Å": 3.91, "neighbours": 2, "spins": "parallel", "J_meV": 1.19}, {"pair": "Cu–Co", "distance_Å": 5.23, "neighbours": 2, "spins": "opposed", "J_meV": -0.33}, {"pair": "Cu–Co", "distance_Å": 6.25, "neighbours": 2, "spins": "opposed", "J_meV": 0.41}, {"pair": "Co–Co", "distance_Å": 3.76, "neighbours": 2, "spins": "opposed", "J_meV": -4.96}, {"pair": "Cu–Cu", "distance_Å": 6.2, "neighbours": 2, "spins": "parallel", "J_meV": 0.59}, {"pair": "Cu–Cu", "distance_Å": 6.27, "neighbours": 2, "spins": "opposed", "J_meV": -1.47}]}, "ground_state": {"method": "r²SCAN+U+rVV10", "program": "dft", "energy_above_hull_meV_per_atom": 91, "magnetic_order": "antiferromagnetic"}, "notes_on_the_results": {"notes": ["They are fitted to E = −Σ J e·e over pairs of unit vectors, so a positive J favours parallel spins. There are 16 couplings, out to 6.5 Å, which take in those of longer bonds. Of the couplings, 9 are too small to tell from none, and taken as none. The fit has no separate term for one bond within that reach, at 6.48 Å, so its coupling is either missing or taken in by others. The fit misses the energies by 0.20 meV per spin, where those energies span 16 meV per spin. With only 7 of the couplings it misses by 0.54, so the others may be standing in for something else, and the results are rough.", "All of one atom's couplings add up to: Cu +18.8, Co +17.2 meV. In such a sum each counts as positive where it favours this order. In the model, parallel spins lie 16 meV per spin above this order, with the structure held.", "In the model this order is stable against every small turn, so no spiral, canting or other order lies lower.", "With the same couplings, quantum spins that all had one S would have mean-field and Curie–Weiss temperatures (S + 1)/S times as large as these classical ones. But the model's moments differ in size, and if the real spins do too, no such factor holds.", "The remaining notes are on the crystal's structure and ground state.", "The crystal's relaxation moved far from the starting structure.", "The crystal has moments on Cu, which has no U, and in our tests on such compounds the gap in r²SCAN+U+rVV10 was typically a third of HSE06's."]}, "run_times": {"this_property": ["r²SCAN+U+rVV10 single point, 23 runs (spin-polarised): from 14 s (18 atoms, 24 k-points) to 55 s (36 atoms, 12 k-points) on 16 vCPUs (Intel Xeon), summing to 10 min.", "UppASD, classical Heisenberg Monte Carlo temperature scan with the model's ground state and spin waves (6 spins and 24 couplings per cell, supercells of some thousands of spins): 21 s on 16 vCPUs (AMD EPYC).", "Together these used 2.8 vCPU-hours."]}}